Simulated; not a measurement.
{"material": "Ru(0001) on Y₂Si₂O₇(111) (thortveitite structure)", "family": "metal films on oxides and halides", "design": {"metal": "Ru(0001)", "substrate": "Y2Si2O7(111)"}, "interface": "Ru(0001) on Y₂Si₂O₇(111) (thortveitite structure)", "metal_structure": "hcp", "model": "A clean film on a clean face, at 0 K. It is strained to a common cell with at least six of its atoms to a layer, and never to a smaller one or a multiple of that, even where the two lattices match, so it usually meets the face at many different sites. The work of adhesion is the work to part them, or twice the metal's surface energy if that is less. The contact angle follows from it by the Young–Dupré equation.", "method": "r²SCAN+rVV10 with PAW at 450 eV, in the DFT code. The learned potential PET-MAD searched for the face's reconstruction and the film's placing, and DFT relaxed the lowest that it found, with the ceramic's lower half held and the film's outer layers rigid. There is no dipole correction. Each material's crystal and surface energy, and an insulator's band edges, were calculated once beforehand, and aren't among this design's timed runs.", "check_against_measurements": {"summary": "The work of adhesion was compared with published wetting, mostly read at second hand (Harding 1970, Ogino 1973, Li 1992, Gladkikh 2015, and others). Nearly all is of liquid drops, whose works were divided by 0.78, the median ratio of the liquids' measured tensions to the calculated surface energies. On 46 pairs, changes were 0.73 J/m² off, against 0.84 for predicting none, but changes of substrate alone were no better than predicting none, and Fe, Co and Ni on silica came out about 1 J/m² too low. So the least change is supported only for a change of metal. A single contact angle, fitted to all pairs, does better, at 0.60. Pairs that reacted in the laboratory were left out, though some are allowed here, such as Ti on MgO. The angle was not scored, and the height and the barrier are unchecked. Three pairs that were found later, on Y₂O₃ and BaTiO₃, were missed by 0.4 to 0.6 J/m², and leave those figures nearly as they are. Only 16 of the listed crystals were compared, so the rest are unchecked, as are films of Sb, Bi and compounds.", "properties": {"work of adhesion": {"bar": "missed, with an error in a change of 0.73 J/m² where at most 0.45 was allowed, and 73% of signs right where 80% were needed", "least_change_taken_as_resolved": "0.8 J/m²"}}, "failed": {"a work of adhesion's change between two substrates": "an error in a change of 0.68 J/m², against a bar of 0.45 and 0.60 for predicting no change"}}, "work_of_adhesion_J_per_m2": 1.05, "work_to_part_J_per_m2": 1.05, "work_to_part_before_sides_relax_J_per_m2": 1.42, "work_to_part_by_PET_MAD_J_per_m2": 0.6, "contact_angle_degrees": 133, "metal_surface_energy_J_per_m2": 3.24, "ceramic_surface_energy_mean_of_both_faces_J_per_m2": 1.54, "first_layer_above_highest_ceramic_atom_angstrom": 1.82, "first_layer_to_nearest_ceramic_atom": {"Ru–O": {"least_angstrom": 2.12, "mean_angstrom": 2.75}, "Ru–Y": {"least_angstrom": 2.79, "mean_angstrom": 3.6}, "Ru–Si": {"least_angstrom": 3.23, "mean_angstrom": 3.68}}, "in_the_top_angstrom_of_a_cell_of_the_bare_face": "3 O, 1 Y and 1 Si", "area_angstrom2": 87.5, "film_principal_strains": [0.0488, -0.0532], "angle_as_laid_between_film_shortest_in_plane_bond_and_face_shortest_repeat_degrees": 0.0, "k_mesh": [5, 2, 1], "electron_barrier_with_HSE06_edges_eV": 2.38, "ceramic_HSE06_gap_on_its_mesh_eV": 6.62, "barrier_range_over_the_middle_atoms_eV": 0.77, "barrier_definition": "The bulk's HSE06 conduction edge, lined up on the electrostatic potential at the slab's middle atoms, less the slab's r²SCAN+rVV10 Fermi level. The range is the span of those atoms' line-ups. That span is between single sites of a thin, relaxed slab, and isn't the mean's error. In 173 test designs the innermost atoms alone moved the mean by at most about 0.25 eV.", "bulk_HSE06_and_r2SCAN_edges_seconds_on_16_CPUs": 20, "crystals": ["Y₂Si₂O₇ is indexed in C2/m, with a = 6.875 Å, b = 8.963 Å, c = 4.717 Å, β = 101.7°, as DFT relaxed it. It started from the Crystallography Open Database's entry 2013549, which PET-MAD relaxed first."], "structure_relaxed_by_PET_MAD": {"cell_angstrom": [[5.648, 0.0, 0.0], [-1.759, 15.489, 0.0], [0.0, 0.0, 27.977]], "elements": ["O", "O", "Y", "Y", "O", "O", "Si", "Si", "O", "O", "O", "O", "O", "O", "Si", "Si", "O", "O", "Y", "Y", "O", "O", "O", "O", "Y", "Y", "O", "O", "Si", "Si", "O", "O", "O", "O", "O", "O", "Si", "Si", "O", "O", "Y", "Y", "O", "O", "O", "O", "Y", "Y", "O", "O", "Si", "Si", "O", "O", "O", "O", "O", "O", "Si", "Si", "O", "O", "Y", "Y", "O", "O", "Ru", "Ru", "Ru", "Ru", "Ru", "Ru", "Ru", "Ru", "Ru", "Ru", "Ru", "Ru", "Ru", "Ru", "Ru", "Ru", "Ru", "Ru", "Ru", "Ru", "Ru", "Ru", "Ru", "Ru", "Ru", "Ru", "Ru", "Ru", "Ru", "Ru", "Ru", "Ru", "Ru", "Ru", "Ru", "Ru", "Ru", "Ru", "Ru", "Ru", "Ru", "Ru", "Ru", "Ru", "Ru", "Ru", "Ru", "Ru", "Ru", "Ru", "Ru", "Ru", "Ru", "Ru", "Ru", "Ru"], "positions_angstrom": [[1.172, 7.568, 5.5], [0.292, 15.313, 5.5], [1.743, 5.251, 6.072], [0.864, 12.995, 6.072], [0.054, 3.976, 5.797], [-0.826, 11.721, 5.797], [3.179, 0.519, 6.473], [2.3, 8.263, 6.473], [2.315, 14.664, 6.782], [3.194, 6.92, 6.782], [4.451, 1.606, 6.3], [3.572, 9.35, 6.3], [3.159, 3.855, 6.63], [2.28, 11.599, 6.63], [4.641, 3.266, 6.777], [3.761, 11.01, 6.777], [2.208, 1.176, 7.596], [1.328, 8.92, 7.596], [-0.486, 7.64, 7.173], [-1.365, 15.384, 7.173], [0.812, 6.021, 7.923], [-0.067, 13.765, 7.923], [5.217, 3.315, 8.317], [4.338, 11.06, 8.317], [1.426, 2.353, 9.202], [0.546, 10.097, 9.202], [5.523, 0.644, 9.217], [4.643, 8.388, 9.217], [1.464, 5.828, 9.404], [0.585, 13.572, 9.404], [2.34, 4.454, 9.479], [1.461, 12.198, 9.479], [2.429, 7.075, 9.834], [1.55, 14.82, 9.834], [3.385, 1.899, 10.387], [2.513, 9.645, 10.384], [4.299, 0.537, 10.294], [3.421, 8.282, 10.285], [0.193, 5.723, 10.433], [-0.658, 13.482, 10.486], [4.33, 4.011, 10.199], [3.455, 11.75, 10.27], [0.414, 2.967, 11.2], [-0.432, 10.656, 11.294], [4.923, 0.296, 11.798], [4.074, 8.019, 11.767], [-0.357, 6.376, 12.528], [-1.19, 14.2, 12.596], [3.546, 5.072, 11.883], [2.653, 12.865, 11.93], [0.656, 3.055, 12.804], [-0.218, 10.767, 12.905], [1.621, 1.886, 13.288], [0.928, 9.875, 13.584], [1.273, 4.585, 13.151], [0.283, 12.355, 13.19], [1.688, 6.991, 12.612], [0.916, 14.719, 12.951], [2.511, 5.635, 12.96], [1.657, 13.285, 13.12], [-0.724, 3.063, 13.647], [-1.608, 10.531, 13.709], [3.6, 1.261, 13.443], [2.736, 8.781, 13.465], [3.585, 6.179, 14.059], [2.82, 13.445, 14.263], [1.166, 1.262, 16.061], [3.902, 1.276, 16.227], [2.456, 3.473, 16.146], [-0.392, 3.424, 15.994], [1.007, 5.701, 16.14], [3.819, 5.711, 16.096], [2.325, 7.889, 16.21], [-0.375, 7.883, 16.11], [0.933, 10.092, 16.008], [3.838, 10.115, 15.99], [2.335, 12.348, 16.122], [-0.482, 12.364, 16.145], [0.804, 14.562, 16.134], [3.616, 14.55, 16.066], [2.473, 1.95, 18.227], [-0.228, 1.948, 18.186], [3.94, 4.134, 18.156], [1.004, 4.161, 18.172], [2.47, 6.335, 18.226], [-0.422, 6.368, 18.187], [3.829, 8.604, 18.173], [0.94, 8.594, 18.195], [2.343, 10.77, 18.118], [-0.466, 10.79, 18.164], [3.705, 13.0, 18.195], [0.905, 13.002, 18.195], [2.264, 15.216, 18.229], [-0.621, 15.223, 18.146], [1.137, 1.248, 20.349], [3.961, 1.248, 20.349], [2.499, 3.461, 20.349], [-0.325, 3.461, 20.349], [1.038, 5.673, 20.349], [3.862, 5.673, 20.349], [2.4, 7.886, 20.349], [-0.424, 7.886, 20.349], [0.939, 10.099, 20.349], [3.763, 10.099, 20.349], [2.301, 12.311, 20.349], [-0.523, 12.311, 20.349], [0.84, 14.524, 20.349], [3.664, 14.524, 20.349], [2.532, 1.986, 22.477], [-0.292, 1.986, 22.477], [3.895, 4.198, 22.477], [1.071, 4.198, 22.477], [2.433, 6.411, 22.477], [-0.391, 6.411, 22.477], [3.796, 8.624, 22.477], [0.972, 8.624, 22.477], [2.334, 10.836, 22.477], [-0.49, 10.836, 22.477], [3.697, 13.049, 22.477], [0.872, 13.049, 22.477], [2.235, 15.262, 22.477], [-0.589, 15.262, 22.477]]}, "structure_relaxed_by_DFT": {"cell_angstrom": [[5.648, 0.0, 0.0], [-1.759, 15.489, 0.0], [0.0, 0.0, 27.977]], "elements": ["O", "O", "Y", "Y", "O", "O", "Si", "Si", "O", "O", "O", "O", "O", "O", "Si", "Si", "O", "O", "Y", "Y", "O", "O", "O", "O", "Y", "Y", "O", "O", "Si", "Si", "O", "O", "O", "O", "O", "O", "Si", "Si", "O", "O", "Y", "Y", "O", "O", "O", "O", "Y", "Y", "O", "O", "Si", "Si", "O", "O", "O", "O", "O", "O", "Si", "Si", "O", "O", "Y", "Y", "O", "O", "Ru", "Ru", "Ru", "Ru", "Ru", "Ru", "Ru", "Ru", "Ru", "Ru", "Ru", "Ru", "Ru", "Ru", "Ru", "Ru", "Ru", "Ru", "Ru", "Ru", "Ru", "Ru", "Ru", "Ru", "Ru", "Ru", "Ru", "Ru", "Ru", "Ru", "Ru", "Ru", "Ru", "Ru", "Ru", "Ru", "Ru", "Ru", "Ru", "Ru", "Ru", "Ru", "Ru", "Ru", "Ru", "Ru", "Ru", "Ru", "Ru", "Ru", "Ru", "Ru", "Ru", "Ru", "Ru", "Ru"], "positions_angstrom": [[1.172, 7.568, 5.5], [0.292, 15.313, 5.5], [1.743, 5.251, 6.072], [0.864, 12.995, 6.072], [0.054, 3.976, 5.797], [-0.826, 11.721, 5.797], [3.179, 0.519, 6.473], [2.3, 8.263, 6.473], [2.315, 14.664, 6.782], [3.194, 6.92, 6.782], [4.451, 1.606, 6.3], [3.572, 9.35, 6.3], [3.159, 3.855, 6.63], [2.28, 11.599, 6.63], [4.641, 3.266, 6.777], [3.761, 11.01, 6.777], [2.208, 1.176, 7.596], [1.328, 8.92, 7.596], [-0.486, 7.64, 7.173], [-1.365, 15.384, 7.173], [0.812, 6.021, 7.923], [-0.067, 13.765, 7.923], [5.217, 3.315, 8.317], [4.338, 11.06, 8.317], [1.426, 2.353, 9.202], [0.546, 10.097, 9.202], [5.523, 0.644, 9.217], [4.643, 8.388, 9.217], [1.464, 5.828, 9.404], [0.585, 13.572, 9.404], [2.34, 4.454, 9.479], [1.461, 12.198, 9.479], [2.429, 7.075, 9.834], [1.55, 14.82, 9.834], [3.386, 1.896, 10.385], [2.512, 9.648, 10.364], [4.302, 0.534, 10.294], [3.419, 8.283, 10.286], [0.185, 5.718, 10.42], [-0.666, 13.485, 10.47], [4.335, 4.011, 10.23], [3.46, 11.756, 10.286], [0.455, 2.952, 11.168], [-0.422, 10.646, 11.268], [4.929, 0.3, 11.786], [4.077, 8.03, 11.758], [-0.375, 6.386, 12.552], [-1.214, 14.211, 12.627], [3.535, 5.114, 11.863], [2.641, 12.878, 11.91], [0.634, 3.072, 12.782], [-0.233, 10.766, 12.883], [1.563, 1.907, 13.348], [0.921, 9.893, 13.568], [1.267, 4.598, 13.129], [0.252, 12.358, 13.169], [1.662, 7.014, 12.53], [0.898, 14.728, 12.907], [2.484, 5.672, 12.924], [1.628, 13.291, 13.089], [-0.8, 3.116, 13.516], [-1.633, 10.528, 13.661], [3.567, 1.296, 13.373], [2.709, 8.776, 13.44], [3.525, 6.261, 14.038], [2.768, 13.427, 14.252], [1.105, 1.288, 16.046], [3.972, 1.198, 16.136], [2.533, 3.425, 16.098], [-0.458, 3.434, 15.984], [1.018, 5.632, 16.09], [3.803, 5.726, 16.074], [2.296, 7.866, 16.151], [-0.332, 7.857, 16.094], [0.948, 10.081, 15.968], [3.819, 10.088, 15.986], [2.311, 12.36, 16.11], [-0.463, 12.314, 16.087], [0.741, 14.568, 16.096], [3.708, 14.506, 16.038], [2.555, 1.925, 18.152], [-0.305, 1.943, 18.142], [3.894, 4.154, 18.112], [1.069, 4.121, 18.134], [2.414, 6.342, 18.16], [-0.355, 6.343, 18.13], [3.812, 8.567, 18.127], [0.969, 8.589, 18.137], [2.347, 10.774, 18.077], [-0.473, 10.775, 18.123], [3.746, 12.982, 18.137], [0.856, 12.995, 18.128], [2.258, 15.184, 18.173], [-0.613, 15.232, 18.095], [1.138, 1.232, 20.266], [3.962, 1.232, 20.266], [2.5, 3.445, 20.266], [-0.324, 3.445, 20.266], [1.039, 5.658, 20.266], [3.863, 5.658, 20.266], [2.401, 7.87, 20.266], [-0.423, 7.87, 20.266], [0.94, 10.083, 20.266], [3.764, 10.083, 20.266], [2.302, 12.296, 20.266], [-0.522, 12.296, 20.266], [0.84, 14.508, 20.266], [3.664, 14.508, 20.266], [2.533, 1.97, 22.394], [-0.291, 1.97, 22.394], [3.896, 4.182, 22.394], [1.072, 4.182, 22.394], [2.434, 6.395, 22.394], [-0.39, 6.395, 22.394], [3.796, 8.608, 22.394], [0.972, 8.608, 22.394], [2.335, 10.82, 22.394], [-0.489, 10.82, 22.394], [3.698, 13.033, 22.394], [0.873, 13.033, 22.394], [2.236, 15.246, 22.394], [-0.588, 15.246, 22.394]]}, "run_times": ["search of a film's placings with PET-MAD (122 atoms): 109 s on 16 vCPUs (AMD EPYC).", "r²SCAN+rVV10 relaxation of a slab, 5 runs (56 to 122 atoms): 34 to 511 s each on 16 vCPUs (AMD EPYC).", "r²SCAN+rVV10 levels of a slab (122 atoms): 116 s on 16 vCPUs (Intel Xeon)."]}